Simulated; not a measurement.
{"formula": "Ba3CaSi2", "space_group": "Ibam", "property": "self-trapping of a carrier as a small polaron", "of": {"carrier": "electron"}, "method": {"name": "r²SCAN supercell at one k-point, searched from several distortions in PBEsol, with the carrier's self-interaction avoided by taking its energy from an orbital of the distorted, neutral cell and its forces from a run with a twentieth of it", "program": "VASP 6.6.1, with our DFT code for the permittivities", "known_error": "In 34 cases in oxides and halides, of which only three were free holes, it agreed with measurement on whether a carrier traps itself."}, "notes": ["A starting distortion around a single atom was calculated for Ba, and for no other element."], "caution": "The crystal's structure or ground state is in some doubt; see the notes after the results.", "values": {"trapping_energy_eV": 0.0}, "structure": {"cell": {"a": 7.693, "b": 16.066, "c": 7.276}, "sites": [["Ba", "4a", 0, 0, 0.25], ["Ba", "8j", 0.204, 0.313, 0], ["Ca", "4b", 0.5, 0, 0.25], ["Si", "8j", 0.2225, 0.6131, 0]], "relaxed_in": "r²SCAN", "starting_structure": "a calculated one from the Alexandria database"}, "ground_state": {"method": "r²SCAN", "program": "our DFT code", "energy_above_hull_meV_per_atom": 44, "magnetic_order": "none"}, "notes_on_the_results": {"notes": ["The supercell has 48 atoms, and its images lie 10.6 Å apart. In that cell, at one mean-value k-point, away from Γ, VASP relaxed three starting distortions with PBEsol, in which none bound the electron, and then the likeliest of them with r²SCAN. In r²SCAN, at that k-point, the undistorted cell's lowest empty orbital is 88% on Ba and 7% on Si, counting only what lies within spheres about the atoms, which would miss much of it if it is s-like.", "No self-trapped electron was found. From the likeliest starting structure it spread too far to count as localised in both functionals, even when the forces that it exerts on the atoms were artificially increased. So the trapping energy is given as 0. A large polaron, wider than the cell, isn't ruled out.", "The remaining notes are on the crystal's structure and ground state.", "In r²SCAN, a gap as narrow as this crystal's is often half the real one, or less."]}, "run_times": {"this_property": ["Our DFT code, r²SCAN single point, 2 runs (12 atoms): 5 s (24 k-points) and 9 s (96 k-points) on 4 vCPUs (AMD EPYC).", "Our DFT code, r²SCAN DFPT permittivity and Born charges with their ground state (12 atoms, 16 k-points): 2.3 min on 16 vCPUs (AMD EPYC).", "Our DFT code, r²SCAN DFPT Γ-point phonons with their ground state (12 atoms, 16 k-points): 9.3 min on 16 vCPUs (Intel Xeon)."]}}